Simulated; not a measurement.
{"formula": "Ba6AsP2Cl3", "space_group": "C2/m", "property": "band gap", "method": {"name": "HSE06, without phonons or spin–orbit coupling, but for the values that name the coupling", "program": "dft", "known_error": "In our tests on 150 semiconductors to which it gave 1 to 4 eV, HSE06 missed the measured gap by 0.3 eV on average, and was up to about 1 eV too narrow in ionic ones."}, "notes": ["HSE06's band edges were sought on its k-mesh, at points where the ground state's bands lie at or near their edges, and where its own levels pointed to a narrower gap. So a place that symmetry doesn't fix is usually taken from those bands, and is only rough.", "Coordinates of k are in the reciprocal axes of the conventional cell."], "values": {"band_gap_eV": 1.77, "gap_type": "indirect, but nearly direct", "valence_top_at": "near k = (0.67, 0, −0.27)", "conduction_bottom_at": "zone-boundary point k = (0.5, 0.5, −0.5)", "least_direct_gap_eV": 1.8, "least_direct_gap_at": "zone-boundary point k = (0.5, 0.5, −0.5)", "band_gap_with_spin_orbit_eV": 1.75}, "structure": {"cell": {"a": 8.091, "b": 14.015, "c": 7.914, "beta": 109.93}, "sites": [["Ba", "4i", 0.2615, 0, 0.7714], ["Ba", "8j", 0.2448, 0.1688, 0.2279], ["As", "2a", 0, 0, 0], ["P", "4g", 0, 0.3334, 0], ["Cl", "2d", 0, 0.5, 0.5], ["Cl", "4h", 0, 0.1664, 0.5]], "relaxed_in": "r²SCAN+rVV10", "starting_structure": "a calculated one from the Alexandria database"}, "ground_state": {"method": "r²SCAN+rVV10", "program": "dft", "energy_above_hull_meV_per_atom": 0, "band_gap_eV": 1.3, "magnetic_order": "none"}, "notes_on_the_results": {"notes": ["The gap with spin–orbit coupling is HSE06's, less the 0.02 eV that the coupling takes from the gap in r²SCAN on this structure."]}, "run_times": {"this_property": ["HSE06 single point with band energies (12 atoms, 36 k-points, bands at 5 k-points): 31 s on 32 vCPUs (Intel Xeon).", "r²SCAN single point, 2 runs (12 atoms): 27 s (3×3×3 k-mesh) and 65 s (96 k-points) on 4 vCPUs (Intel Xeon).", "r²SCAN single point with band energies, 2 runs (12 atoms, 3×3×3 k-mesh): 6 s (bands at 52 k-points) and 8 s (bands at 80 k-points) on 16 vCPUs (AMD EPYC).", "r²SCAN single point with band energies (12 atoms, 3×3×3 k-mesh, bands at 15 k-points): 20 s on 4 vCPUs (Intel Xeon).", "r²SCAN+SOC single point with band energies (12 atoms, 3×3×3 k-mesh, with a search for the band edges over many further k-points): 18 s on 16 vCPUs (AMD EPYC).", "Together these used 33 vCPU-minutes.", "Of these, the runs added for a study of the band edges with spin–orbit coupling (methods run: r²SCAN, r²SCAN+SOC) used 16 vCPU-minutes.", "A calculation may also rest on runs that weren't added for it."]}}